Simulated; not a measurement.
{"subject": "Segregation of In to the coincidence interface of Cu(111) with Ti-terminated TiN(111)", "series": ["Guests at the coincidence interface of Cu(111) with Ti-terminated TiN(111), in which the guest changes", "In at the interfaces of Cu (fcc), in which the other material or the faces that meet changes"], "method": "Plane-wave PAW r²SCAN, at a cutoff of 510 eV, with no spin–orbit coupling, zero-point energy or entropy. The periodic cell has 147 sites and one guest for every 0.66 nm² of the interface, 8.8 Å from its images. Its size is fixed, and its second interface, whose atoms are held, is 14.7 Å away across the Cu. The learned potential PET-MAD proposed forms at the interface from 19 starts. r²SCAN relaxed 6 of those forms, mostly the likeliest to be lowest. The perfect crystal, in a cell of 108 sites, was searched likewise. The starts had the guest both on sites and in holes, and an atom that it replaces goes to the perfect crystal. A guest beside a vacancy wasn't tried, and a large one may lie lower there. Nor was it tried on the sites of the TiN or inside that, where it may lie lower. Relaxations ran to 0.015 eV/Å, looser than the program's default, on 6 k-points with a Gaussian smearing of 0.25 eV. Each energy is a single point on 35 k-points, at a smearing of 0.15 eV, with a search for lower electronic states, extrapolated to no smearing. In those the program solves a few k-points and interpolates to the rest, which isn't its default, and the search's trials take a coarser mesh. The other cells' meshes are about as dense. The other methods are such single points on r²SCAN's lowest structures, scaled to their own volume of Cu: PBEsol (480 eV, lengths × 0.9964) and RPBE (480 eV, lengths × 1.0269). Neighbours are an element's atoms up to 1.25 times as far as its nearest. A Bader charge is left out where the program warned that the basins are ill-defined. A segregation energy is a form's energy less that of the guest's lowest form in the perfect crystal, so a negative one means that the interface binds it. Whether the guest would dissolve or precipitate isn't tested.", "known_errors": "In our tests on 6 cases at interfaces, twice the area moved the lowest segregation energy by 0.04 eV on average (8% of the mean size, and at most 0.11 eV), and the change in the work of separation by 0.07 eV on average (8% of the mean size, and at most 0.18 eV). Harder searches on other potentials found a form over 0.05 eV lower, in the bulk or at the interface, in none of 20 random cases, and on the faces in 4 of 20. None of those tests had a compound wire or SiO2. ", "lab_check": "Too few measurements could be compared to pass or fail our segregation energies at interfaces. Against the only one, a loosely measured enthalpy at Al's interface with Al₂O₃, r²SCAN bound the guest too weakly, by 57% of the measured size.", "clean_interface": {"method": "r²SCAN", "surface_cells_of_wire_and_partner": [4, 3], "angle_between_their_shortest_lattice_vectors_deg": 30.0, "wire_strain_percent": 0, "partner_principal_strains_percent": [-2.4, -2.4], "wire_thickness_A": 14.7, "partner_thickness_A": 9.6, "wire_atoms_in_a_full_layer": 12, "wire_atoms_added_at_the_interface": 0, "wires_outer_layers": [{"atoms": 12, "spacing_from_the_partners_first_layer_A": 2.27}], "pairs_across_the_interface": {"Cu-N": {"shortest_A": 3.52}, "Cu-Ti": {"shortest_A": 2.5, "within_3.5_A": {"pairs_per_nm2": 54.2, "mean_A": 2.87}}}, "work_of_separation_J_m2": 3.65, "work_of_parting_one_layer_within_the_wire_J_m2": 3.0, "found_by": "learned potentials' searches over translations and the number of the wire's atoms, with the lowest forms relaxed in r²SCAN. The orientation and termination were chosen, and the interface was kept sharp."}, "in_the_perfect_crystal": [{"form": "in place of Cu", "r²SCAN": {"site_without_the_guest": {"neighbours": "12 Cu at a mean 2.53 Å", "Voronoi_volume_A3": 11.4}, "guest_to_neighbours_A": {"Cu": [2.61, 2.62, 2.62, 2.62, 2.62, 2.62, 2.62, 2.62, 2.62, 2.62, 2.62, 2.62]}, "guest_Voronoi_volume_A3": 12.7, "largest_move_of_the_host_A": 0.09, "guest_Bader_charge_e": 0.41, "guest_Hirshfeld_moment_muB": 0.0}, "PBEsol": {"guest_Hirshfeld_moment_muB": 0.0}, "RPBE": {"guest_Hirshfeld_moment_muB": 0.0}}], "at_the_interface": [{"form": "in place of Cu, 1.1 Å from the plane", "such_places_per_nm2": 4.52, "r²SCAN": {"site_without_the_guest": {"neighbours": "9 Cu at a mean 2.55 Å and 3 Ti at a mean 2.75 Å", "Voronoi_volume_A3": 12.3}, "guest_to_neighbours_A": {"Cu": [2.51, 2.52, 2.52, 2.65, 2.65, 2.65, 2.7, 2.7, 2.7], "Ti": [2.85, 2.86, 2.86]}, "guest_Voronoi_volume_A3": 13.5, "largest_move_of_the_host_A": 0.15, "guest_Bader_charge_e": -0.11, "guest_Hirshfeld_moment_muB": 0.0, "segregation_energy_eV": -0.15}, "PBEsol": {"guest_Hirshfeld_moment_muB": 0.0}, "RPBE": {"guest_Hirshfeld_moment_muB": 0.0}}, {"form": "in place of Cu, 1.2 Å from the plane (the roomiest site)", "such_places_per_nm2": 13.55, "r²SCAN": {"site_without_the_guest": {"neighbours": "9 Cu at a mean 2.54 Å and 2 Ti at a mean 2.81 Å", "Voronoi_volume_A3": 12.5}, "guest_to_neighbours_A": {"Cu": [2.49, 2.57, 2.62, 2.62, 2.63, 2.65, 2.65, 2.68, 2.7], "Ti": [2.67, 3.07, 3.08]}, "guest_Voronoi_volume_A3": 13.8, "largest_move_of_the_host_A": 0.22, "guest_Hirshfeld_moment_muB": 0.0, "segregation_energy_eV": -0.11}}, {"form": "in place of Cu, 3.2 Å from the plane", "such_places_per_nm2": 13.55, "r²SCAN": {"site_without_the_guest": {"neighbours": "12 Cu at a mean 2.54 Å", "Voronoi_volume_A3": 11.5}, "guest_to_neighbours_A": {"Cu": [2.58, 2.58, 2.59, 2.6, 2.61, 2.62, 2.62, 2.63, 2.64, 2.66, 2.67, 2.68]}, "guest_Voronoi_volume_A3": 12.7, "largest_move_of_the_host_A": 0.16, "guest_Bader_charge_e": 0.4, "guest_Hirshfeld_moment_muB": 0.0, "segregation_energy_eV": -0.06}}, {"form": "in place of Cu, 3.2 Å from the plane (the tightest site)", "such_places_per_nm2": 4.52, "r²SCAN": {"site_without_the_guest": {"neighbours": "12 Cu at a mean 2.53 Å", "Voronoi_volume_A3": 11.4}, "guest_to_neighbours_A": {"Cu": [2.58, 2.58, 2.58, 2.62, 2.62, 2.63, 2.63, 2.63, 2.63, 2.63, 2.63, 2.64]}, "guest_Voronoi_volume_A3": 12.7, "largest_move_of_the_host_A": 0.13, "guest_Bader_charge_e": 0.4, "guest_Hirshfeld_moment_muB": 0.0, "segregation_energy_eV": -0.01}}, {"form": "interstitial, 1.2 Å from the plane", "such_places_per_nm2": 4.52, "r²SCAN": {"nearest_site_of_the_clean_cell_A": 1.45, "guest_to_neighbours_A": {"Cu": [2.44, 2.46, 2.47, 2.47, 2.6, 2.61, 2.61], "Ti": [2.9, 2.9, 2.9]}, "guest_Voronoi_volume_A3": 13.6, "largest_move_of_the_host_A": 1.04, "guest_Bader_charge_e": 0.06, "guest_Hirshfeld_moment_muB": 0.0, "segregation_energy_eV": 1.15}}, {"form": "interstitial, 1.2 Å from the plane", "such_places_per_nm2": 4.52, "r²SCAN": {"nearest_site_of_the_clean_cell_A": 1.47, "guest_to_neighbours_A": {"Cu": [2.43, 2.44, 2.44, 2.61, 2.62, 2.62, 2.64, 2.64, 2.64], "Ti": [2.89, 2.89, 2.89]}, "guest_Voronoi_volume_A3": 12.8, "largest_move_of_the_host_A": 1.01, "guest_Bader_charge_e": -0.03, "guest_Hirshfeld_moment_muB": 0.0, "segregation_energy_eV": 1.21}}], "lowest_form": {"segregation_energy_eV": {"r²SCAN": -0.15, "PBEsol": -0.18, "RPBE": -0.23}, "agreement": "The methods agree on the sign. In r²SCAN, PBEsol and RPBE the interface binds the guest. They span 0.08 eV, or 35% of the largest."}, "cohesion": {"method": "The cell is parted between its two materials by 13 Å of vacuum, with a dipole correction, and relaxed. The change in the work of separation is the guest's energy on the faces less that in its lowest form at the interface (Rice and Wang's measure), so a positive one strengthens it and a negative one embrittles it. This is ideal brittle parting, with no plasticity, and it matters only as far as the guest gathers there. r²SCAN relaxed 3 of the potential's forms on the faces. The two materials stay joined at the cell's second interface.", "lab_check": "This sort missed its lab check, of the sign of a guest's effect on adhesion. With the guest in the lowest form that counted on either face, r²SCAN (in some cases r²SCAN+rVV10) had the right sign in 12 of 13 cases where it lowers a measured adhesion, and in 6 of 11 where it raises one (3 of 11 before we found values on oxides' faces unsound, and stopped counting them). With the guest kept on the wire's face those were 9 of 13 and 9 of 11. Most of the measurements are loose, and a bare face can be far more reactive than a real one.", "doubts": ["Some of these results are doubtful; see the notes after them."], "with_the_guest_on_the_face_of_the_wire": {"form": "in place of Cu, 0.7 Å beyond the outermost plane of the face of Cu", "r²SCAN": {"site_without_the_guest": {"neighbours": "9 Cu at a mean 2.52 Å"}, "guest_off_that_site_A": 0.69, "guest_to_neighbours_A": {"Cu": [2.65, 2.65, 2.65, 2.65, 2.65, 2.65, 3.07, 3.07, 3.07]}, "largest_move_of_the_host_A": 0.06, "guest_Bader_charge_e": 0.33, "guest_Hirshfeld_moment_muB": 0.0, "change_in_work_function_eV": -0.12, "segregation_energy_eV": -1.24}, "PBEsol": {"guest_Hirshfeld_moment_muB": 0.0}, "RPBE": {"guest_Hirshfeld_moment_muB": 0.0}, "change_in_work_of_separation_eV_per_guest": {"r²SCAN": -1.09, "PBEsol": -1.02, "RPBE": -0.79}, "at_this_coverage": {"r²SCAN": {"J_m2": -0.26, "percent_of_the_clean_work": -7.2}}, "agreement": "The methods agree on the sign. In r²SCAN, PBEsol and RPBE it lowers the work of separation of the interface. They span 0.30 eV, or 28% of the largest."}, "with_the_guest_on_the_face_of_the_other_material": {"form": "added, 2.3 Å beyond the outermost plane of the face of TiN", "r²SCAN": {"guest_to_neighbours_A": {"Ti": [2.87, 2.87, 2.87], "N": [3.86, 3.86, 3.86]}, "largest_move_of_the_host_A": 0.02, "guest_Bader_charge_e": -0.46, "guest_Hirshfeld_moment_muB": 0.15, "change_in_work_function_eV": -0.18, "segregation_energy_eV": -0.93}, "PBEsol": {"guest_Hirshfeld_moment_muB": 0.14}, "RPBE": {"guest_Hirshfeld_moment_muB": 0.1}, "change_in_work_of_separation_eV_per_guest": {"r²SCAN": -0.78, "PBEsol": -0.66, "RPBE": -0.71}, "at_this_coverage": {"r²SCAN": {"J_m2": -0.19, "percent_of_the_clean_work": -5.2}}, "agreement": "The methods agree on the sign. In r²SCAN, PBEsol and RPBE it lowers the work of this parting, which isn't the easiest. They span 0.12 eV, or 15% of the largest."}, "notes_on_the_results": {"doubts": ["In r²SCAN, PBEsol and RPBE, on the faces, the cell without the guest is magnetic, and the guest can change its moments.", "The clean Cu parts more easily within itself, so this isn't where the joint would break, and its own atoms may also gain by staying on the other face."]}}, "structure": {"about": "The lowest form at the interface, relaxed in r²SCAN, in Å, from the guest outwards. The interface is normal to z.", "cell": [[7.585, 4.379, 0.0], [-7.585, 4.379, 0.0], [0.0, 0.0, 24.258]], "atoms": "In 0.00 0.00 0.00; Cu -2.51 0.02 -0.06; Cu 1.25 -2.18 -0.07; Cu 1.29 2.16 -0.07; Cu -0.02 -1.50 -2.19; Cu -1.29 0.77 -2.18; Cu 1.31 0.73 -2.19; Cu 2.70 0.00 0.00; Cu -1.34 -2.34 -0.01; Cu -1.34 2.34 -0.01; Ti 1.66 0.00 2.32; Ti -0.86 -1.45 2.31; Ti -0.86 1.45 2.31; Cu -2.52 -1.46 -2.12; Cu 0.00 2.91 -2.12; Cu 2.52 -1.45 -2.12; N 0.83 -1.47 3.44; N 0.83 1.47 3.44; N -1.72 0.00 3.44; Ti 1.68 -2.95 2.28; Ti 1.68 2.95 2.28; Ti -3.42 0.00 2.28; Cu -3.83 -2.07 -0.03; Cu -3.86 2.09 -0.03; Cu -3.81 0.72 -2.12; Cu 3.82 0.76 -2.10; Cu 1.26 -0.73 -4.20; Cu 0.00 1.46 -4.20; Cu -1.27 -0.72 -4.20; Ti -0.02 0.00 4.68; N 3.35 0.00 3.45; N -1.71 -2.92 3.45; N -1.71 2.92 3.45; Ti 4.21 -1.43 2.27; Ti 4.21 1.43 2.27; Cu 5.05 0.00 0.07; Cu -5.06 0.00 0.07; Cu 2.54 1.47 -4.19; Cu -0.01 -2.94 -4.19; Cu -2.55 1.47 -4.19; Ti 2.51 -1.46 4.66; Ti 2.51 1.47 4.66; Ti -0.02 -2.92 4.66; Ti -0.02 2.92 4.66; Ti -2.55 -1.46 4.66; Ti -2.55 1.46 4.66; Cu 5.02 -1.44 -2.10; N -4.23 1.47 3.44; N -4.23 -1.47 3.44; Cu 3.78 -0.72 -4.17; Cu -5.06 -1.44 -2.12; Cu -2.52 -2.92 -4.17; Cu -1.27 3.64 -4.17; Cu 2.52 -2.92 -4.18; Cu 1.26 3.64 -4.18; Cu -3.79 -0.72 -4.18; N 1.66 0.00 5.93; N -0.87 -1.46 5.93; N -0.87 1.46 5.93; Cu -0.01 0.00 -6.25; Cu -6.31 0.73 -2.12; Cu 6.33 0.68 -2.10; Cu 2.52 0.00 -6.24; Cu 1.25 -2.19 -6.24; Cu 1.26 2.19 -6.24; Cu -1.27 -2.19 -6.24; Cu -1.28 2.19 -6.24; Cu -2.54 0.00 -6.24; N 1.66 -2.92 5.93; N 1.66 2.92 5.93; N -3.39 0.00 5.93; Ti 5.04 0.00 4.66; Ti -5.08 0.00 4.66; Ti 6.69 0.00 2.27; Ti 0.82 -1.46 7.20; Ti 0.82 1.47 7.20; Ti -1.71 0.00 7.20; N 4.19 -1.46 5.93; N 4.19 1.46 5.93; Cu -7.46 -0.02 -0.03; N -6.77 0.00 3.44; Cu 3.78 -2.18 -6.23; Cu -0.01 4.37 -6.23; Cu -3.79 -2.19 -6.23; Ti 3.34 0.00 7.20; Ti -1.71 -2.91 7.20; Ti -1.71 2.92 7.20; Cu 5.05 0.00 -6.22; Cu -5.07 0.00 -6.23; N -0.02 0.01 8.39; Cu 1.25 0.74 -8.30; Cu -0.01 -1.46 -8.30; Cu -1.28 0.73 -8.30; Ti -4.23 -1.46 7.20; Ti -4.23 1.47 7.20; Cu 2.51 -1.46 -8.30; Cu -0.01 2.92 -8.30; Cu -2.54 -1.46 -8.30; N 2.51 -1.45 8.43; N 2.51 1.46 8.43; N -0.02 -2.91 8.43; N -0.02 2.92 8.43; N -2.55 -1.45 8.43; N -2.55 1.46 8.43; N 6.72 0.00 5.93; Cu 3.78 0.73 -8.29; Cu 1.24 -3.66 -8.29; Cu 2.52 2.92 -8.29; Cu -3.81 0.74 -8.29; Ti 1.63 0.01 9.57; Ti -0.85 -1.43 9.57; Ti -0.85 1.44 9.57; N 5.03 0.01 8.39; N -5.08 0.01 8.39; Cu 5.05 -1.46 -8.29; Ti -6.77 0.00 7.20; Ti 1.68 -2.94 9.57; Ti 1.68 2.95 9.57; Ti -3.42 0.01 9.57; Cu 6.30 0.73 -8.29; Cu 1.26 -0.70 -10.35; Cu -0.05 1.46 -10.35; Cu -1.26 -0.75 -10.35; Ti 4.21 -1.43 9.57; Ti 4.21 1.44 9.57; Cu 2.51 1.46 -10.34; Cu -0.02 -2.92 -10.34; Cu -2.55 1.46 -10.34; Cu 2.48 -2.92 -10.35; Cu 1.27 3.63 -10.35; Cu -3.80 -0.70 -10.35; Cu 3.80 -0.75 -10.35; Cu 5.01 1.45 -10.34; Ti 6.69 0.01 9.57; Cu -0.02 0.01 11.78; Cu 1.17 -2.07 11.85; Cu 1.18 2.08 11.85; Cu -2.42 0.01 11.85; Cu 6.31 -0.70 -10.34; Cu 2.64 0.01 11.85; Cu -1.35 -2.30 11.85; Cu -1.36 2.31 11.85; Cu -3.88 2.08 11.85; Cu -3.89 -2.07 11.85; Cu 5.03 0.01 11.78; Cu -5.08 0.01 11.78; Cu -7.47 0.01 11.85"}, "run_times": ["relaxations with the learned potential PET-MAD, which propose the guest's sites, 3 runs (108 to 147 atoms): 104 to 266 s each on 16 vCPUs (AMD EPYC, Intel Xeon).", "r²SCAN relaxation, 14 runs (108 to 148 atoms): 95 to 1,498 s each on 8 vCPUs (AMD EPYC, Intel Xeon).", "r²SCAN single point, with a search for lower electronic states, in the DFT code, 3 runs (108 to 147 atoms): 36 to 212 s each on one H200.", "r²SCAN single point, with a search for lower electronic states, in the DFT code, 7 runs (108 to 148 atoms): 502 to 3,600 s each on 16 vCPUs (AMD EPYC, Intel Xeon).", "PBEsol stresses of the perfect crystal, for its lattice, in the DFT code (1 atoms): 4 s on 16 vCPUs (AMD EPYC).", "PBEsol single point, with a search for lower electronic states, in the DFT code, 4 runs (108 to 147 atoms): 22 to 71 s each on one H200.", "RPBE stresses of the perfect crystal, for its lattice, in the DFT code (1 atoms): 5 s on 16 vCPUs (AMD EPYC).", "RPBE single point, with a search for lower electronic states, in the DFT code, 3 runs (108 to 147 atoms): 25 to 65 s each on one H200.", "RPBE single point, with a search for lower electronic states, in the DFT code, 4 runs (108 to 148 atoms): 30 to 79 s each on one H100.", "PBEsol single point, with a search for lower electronic states, in the DFT code, 3 runs (147 to 148 atoms): 34 to 82 s each on one H100.", "r²SCAN relaxation, 5 runs (147 to 148 atoms): 36 to 54 s each on one H100.", "r²SCAN relaxation, in which at least one calculation stopped for want of memory, 3 runs: 923 to 1,094 s each on 16 vCPUs (Intel Xeon).", "r²SCAN single point, with a search for lower electronic states, in the DFT code, 2 runs (147 to 148 atoms): 185 to 211 s each on one H100."]}